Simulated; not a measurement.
{"formula": "VO2F", "space_group": "Cc", "property": "lattice thermal conductivity", "of": {"temperature_K": 600}, "method": {"name": "the phonons' Boltzmann equation with three-phonon, four-phonon and isotope scattering, and wave-like tunnelling between branches, on forces from r²SCAN", "program": "The DFT code, phono3py 4.13 and FourPhonon 1.3, with our own scripts for the force constants", "known_error": "In our test of r²SCAN near 300 K on 7 crystals with such strongly damped phonons, it was typically a factor of 1.4 from the measured value, and mostly too low."}, "notes": ["The crystal is taken as perfectly ordered, and any mixing of its elements on one kind of site, as in a solid solution, would usually lower the conductivity, and greatly if their masses differ widely.", "The conductivity is a mean over directions, for the perfect lattice as it is at 0 K, whether or not that survives to this temperature.", "The force constants were fitted to the forces in 178 randomly displaced supercells, with Born charges found by perturbation theory with r²SCAN.", "The strongest bonds set the cubic forces' share, which says little of a loosely held atom.", "The carriers' medians are weighted by the heat that each mode carries, and that of the free path needn't be the product of the other two. These medians follow whichever modes still carry the heat, so more scattering can raise them.", "The carriers' speed along a direction is only its part that way, and the figures that name no direction are of the mean.", "Branches are counted from the lowest at each wavevector.", "The phonons' mesh has 1,210 wavevectors, and a listed mode's share of the heat is that of all its equivalent wavevectors together. The modes nearest Γ also stand for the longer waves that the mesh misses, so their shares, and those of the lowest frequencies, depend on the mesh. The four-phonon rates are sampled at random, so the lifetime and share of a mode that is scattered mostly that way can be far off.", "Tunnelling between branches is in the conductivity, and is left out of the shares of the heat and of the medians.", "An element's sites are numbered in the order in which the structure lists them.", "Wavevectors q are in the reciprocal axes of the conventional cell.", "The remaining notes are on the crystal's structure and ground state.", "The gap in r²SCAN is typically 20 to 30% too narrow, by our tests."], "caution": "Some of these results are doubtful; see the notes after them.", "values": {"conductivity_W_per_m_K": 2.9, "conductivity_by_axis_W_per_m_K": {"a": 2.5, "b": 2.5, "c": 4.2}, "principal_conductivities_W_per_m_K": [1.9, 2.5, 4.2], "isotopically_pure_conductivity_W_per_m_K": 2.9, "conductivity_in_100_nm_grains_W_per_m_K": 2.7, "conductivity_by_axis_within_one_100_nm_grain_W_per_m_K": {"a": 2.4, "b": 2.4, "c": 4.0}, "frequency_below_which_heat_is_carried_in_100_nm_grains_cm-1": {"50%": 125, "90%": 773}, "percent_of_heat_by_the_lowest_three_branches_in_100_nm_grains": 52, "lattice_thermal_diffusivity_mm2_per_s": 0.93, "isochoric_heat_capacity_MJ_per_m3_K": 3.09, "heat_carriers": {"median_free_path_nm": 2.0, "median_speed_km_per_s": 3.2, "median_lifetime_ps": 0.71, "percent_of_heat_capacity_that_carries_half_the_heat": 5.3}, "heat_carriers_along_the_best_direction": {"median_speed_km_per_s": 3.1, "median_lifetime_ps": 0.65, "percent_of_heat_capacity_that_carries_half_the_heat": 2.6}, "heat_carriers_along_the_worst_direction": {"median_speed_km_per_s": 2.2, "median_lifetime_ps": 0.65, "percent_of_heat_capacity_that_carries_half_the_heat": 2.4}, "frequency_below_which_heat_is_carried_cm-1": {"50%": 117, "90%": 757}, "percent_of_heat_by_frequency_cm-1": {"0 to 100": 41, "100 to 200": 26, "200 to 300": 6, "300 to 400": 6, "400 to 500": 2, "500 to 600": 1, "600 to 700": 4, "700 to 800": 6, "800 to 900": 3, "900 to 1000": 2, "over 1000": 3}, "percent_of_heat_by_branch": {"1": 18, "2": 22, "3": 14, "4": 6, "5": 5, "6": 2, "7 to 24": 33}, "modes_that_carry_the_most_heat": [{"branch": 3, "at": "q = (0, 0, 1/11)", "equivalent_wavevectors": 2, "frequency_cm-1": 46, "speed_km_per_s": 6.5, "lifetime_ps": 4.7, "percent_of_heat": 1.2}, {"branch": 2, "at": "q = (1/5, 0, −1/11)", "equivalent_wavevectors": 2, "frequency_cm-1": 37, "speed_km_per_s": 4.9, "lifetime_ps": 6.5, "percent_of_heat": 1.1}, {"branch": 1, "at": "q = (0, 1/11, 0)", "equivalent_wavevectors": 2, "frequency_cm-1": 17, "speed_km_per_s": 4.0, "lifetime_ps": 11, "percent_of_heat": 0.9}, {"branch": 2, "at": "q = (0, 0, 1/11)", "equivalent_wavevectors": 2, "frequency_cm-1": 32, "speed_km_per_s": 4.8, "lifetime_ps": 6.1, "percent_of_heat": 0.9}, {"branch": 2, "at": "q = (0, 1/11, 1/11)", "equivalent_wavevectors": 4, "frequency_cm-1": 35, "speed_km_per_s": 3.4, "lifetime_ps": 7.4, "percent_of_heat": 0.9}, {"branch": 2, "at": "q = (1/5, 1/11, 0)", "equivalent_wavevectors": 4, "frequency_cm-1": 40, "speed_km_per_s": 4.2, "lifetime_ps": 4.7, "percent_of_heat": 0.9}, {"branch": 3, "at": "q = (1/5, 0, −1/11)", "equivalent_wavevectors": 2, "frequency_cm-1": 37, "speed_km_per_s": 5.8, "lifetime_ps": 3.6, "percent_of_heat": 0.9}, {"branch": 1, "at": "q = (1/5, 0, 0)", "equivalent_wavevectors": 2, "frequency_cm-1": 27, "speed_km_per_s": 3.4, "lifetime_ps": 11, "percent_of_heat": 0.9}], "heat_capacity_weighted_anharmonic_linewidth_percent_of_frequency": 6.8, "cubic_forces_at_classical_thermal_displacements_percent_of_harmonic": 21, "four_phonon_percent_of_heat_carrying_phonons_scattering": 18, "tunnelling_percent_of_conductivity": 27}, "structure": {"cell": {"a": 8.98, "b": 4.993, "c": 5.162, "beta": 122.59}, "sites": [["V", "4a", 0, 0.2336, 0], ["O", "4a", -0.0011, 0.0371, 0.7016], ["O", "4a", 0.2006, 0.3321, 0.1955], ["F", "4a", 0.4137, 0.0355, 0.6915]], "relaxed_in": "r²SCAN", "starting_structure": "a calculated one from the Materials Project"}, "ground_state": {"method": "r²SCAN", "program": "dft", "energy_above_hull_meV_per_atom": 4, "magnetic_order": "none"}, "notes_on_the_results": {"notes": ["The direction of the lowest principal value lies 3° from the normal to b and c.", "The conductivity would be 19% higher without four-phonon scattering, and 1% lower in the relaxation-time approximation.", "Our own correction for the longest sound waves, which phono3py's mesh samples poorly, gives 5% of the conductivity.", "The grains' walls are taken to scatter every phonon. The conductivity in grains includes 0.78 W/(m K) of tunnelling, which was calculated again with the walls' scattering added to the modes' widths. The values by axis within one grain include tunnelling.", "Tunnelling isn't calculated again for the mean values without four-phonon scattering and with one isotope of each element, but is held at 0.78 W/(m K).", "By the fitted force constants, the lowest optical mode at Γ is 80 cm⁻¹, with 48% of its kinetic energy on F and 48% on O (31% on O1 and 16% on O2); and the lowest mode of the waves that double the cell, at q = (1/2, 1/2, 1/2), is 86 cm⁻¹, with 61% of its kinetic energy on O (36% on O1 and 25% on O2) and 36% on V. A mode can be low because its atoms are heavy, so these shares needn't show which atom is held most loosely.", "At 600 K its phonons are strongly damped. Heat then also shifts their frequencies, which is left out, and can change the value by a third or more.", "A separate calculation of its harmonic spectrum, by frozen waves, found no imaginary mode at its own wavevectors."]}, "run_times": {"this_property": ["Drawing of randomly displaced supercells: 1 s on 4 vCPUs (AMD EPYC).", "r²SCAN single point, 136 runs: from 10 s (24 atoms, 18 k-points) to 26 s (40 atoms, 12 k-points) on 4 vCPUs (AMD EPYC), summing to 40 min.", "r²SCAN single point, 46 runs: from 6 s (32 atoms, 24 k-points) to 16 s (40 atoms, 16 k-points) on 16 vCPUs (AMD EPYC), summing to 8.1 min.", "r²SCAN DFPT permittivity and Born charges with their ground state (8 atoms, 144 k-points, further k-points of its own for the field's response): 25 s on 16 vCPUs (AMD EPYC).", "phono3py and FourPhonon, phonon Boltzmann transport with three-phonon scattering and randomly sampled four-phonon processes, after a fit of force constants to given forces (8 atoms, 1,210 three-phonon q-points): 6.3 min on 16 vCPUs (AMD EPYC).", "Together these used 6.6 vCPU-hours."]}}